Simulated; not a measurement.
{"formula": "BiTi4S8", "space_group": "C2", "property": "orbital make-up of the electronic states", "method": {"name": "r²SCAN, with Löwdin's projections of the states", "program": "our DFT code", "known_error": "In our tests on 61 crystals, our DFT code and VASP agreed within 0.05 eV on a centre and 1 point on a share nine times in ten, but another choice of orbitals often changes a share by 10 to 60% of itself, and typically moves a centre by 0.1 eV, or by 0.3 for an early metal's d and 0.7 for a metal's p."}, "notes": ["Our DFT code projects the states on free atoms' orbitals, made orthogonal by Löwdin's method, and our own script averages over energy, so counts and shares are approximate.", "A shell's centre is the mean energy of the middle 80% of its filled states, over all its element's atoms, and its marks are the means around their 10% and 90% points. Its count includes its share of the bonds, so a formally empty shell has one too.", "Energies are from the valence-band top, and states are counted down to −17 eV. A shell may have gaps between its marks, so its centre is a mean and needn't be a level. Weight in a distant band can pull a mark far out, and the centre too.", "The shares of the highest filled and the lowest empty state are means over any states that are degenerate with them. Those within 0.3 eV can differ, since a flatter band nearby can outweigh that state.", "The rest of the states lies in shells that aren't named, such as most elements' outer s, or in no orbital, as between the atoms. Most metals' empty p shells aren't projected on, so their neighbours' counts and shares take in part of that weight.", "These states are calculated without spin–orbit coupling, which would split Bi 6p.", "The remaining notes are on the crystal's structure and ground state.", "Without spin–orbit coupling, the gap in r²SCAN of a compound of Pb, Bi or Po can be far wider than the real one, as it is in PbTe and Bi₂Te₃.", "With spin–orbit coupling a gap in r²SCAN is usually too narrow, so it needn't be nearer the real one than the gap without.", "r²SCAN can choose the wrong magnetic order, or give one to a crystal that really has none."], "caution": "The crystal's structure or ground state is in some doubt; see the notes after the results.", "values": {"filled_shells": {"Bi 6s": {"electrons_per_atom": 1.9, "centre_eV": -11.37, "lower_mark_eV": -14.9, "upper_mark_eV": -4.1}, "Bi 6p": {"electrons_per_atom": 2.0, "centre_eV": null, "lower_mark_eV": null, "upper_mark_eV": -2.7}, "Ti 3d": {"electrons_per_atom": 2.7, "centre_eV": -3.06, "lower_mark_eV": null, "upper_mark_eV": -0.3}, "S 3p": {"electrons_per_atom": 4.7, "centre_eV": -3.62, "lower_mark_eV": -5.5, "upper_mark_eV": -1.9}}, "shares_within_0.3_eV_of_the_valence_band_top_percent": {"Ti 3d": 79, "S 3p": 14, "Bi 6p": 3, "the rest": 4}, "shares_within_0.3_eV_of_the_conduction_band_bottom_percent": {"Ti 3d": 83, "S 3p": 11, "Bi 6p": 2, "the rest": 5}, "shares_of_the_highest_filled_state_percent": {"Ti 3d": 75, "S 3p": 19, "Bi 6s": 1, "Bi 6p": 1, "the rest": 3}, "shares_of_the_lowest_empty_state_percent": {"Ti 3d": 87, "S 3p": 6, "Bi 6p": 3, "the rest": 5}}, "structure": {"cell": {"a": 12.033, "b": 7.007, "c": 7.766, "beta": 121.29}, "sites": [["Bi", "2a", 0, 0, 0], ["Ti", "2b", 0, 0.4874, 0.5], ["Ti", "2b", 0, 0.9308, 0.5], ["Ti", "4c", 0.2423, 0.6876, 0.4944], ["S", "4c", 0.007, 0.7037, 0.2666], ["S", "4c", 0.0143, 0.2033, 0.3032], ["S", "4c", 0.2375, 0.9398, 0.7076], ["S", "4c", 0.2381, 0.4447, 0.7161]], "relaxed_in": "r²SCAN", "starting_structure": "a calculated one from the Alexandria database"}, "ground_state": {"method": "r²SCAN", "program": "our DFT code", "energy_above_hull_meV_per_atom": 56, "magnetic_order": "antiferromagnetic"}, "notes_on_the_results": {"notes": ["Part of Bi 6p lies far down, among the s bands, which pull its lower mark down to −13.7 eV, and can pull its centre too, which comes out at −6.19 eV, so neither is given as a value.", "Part of Ti 3d lies far down, among the s bands, which pull its lower mark down to −7.8 eV, so that isn't given as a value.", "The remaining notes are on the crystal's structure and ground state.", "The crystal's relaxation began in space group R-3m with 13 atoms in the primitive cell, and didn't keep that symmetry.", "Against the structure on which the magnetic orders were first compared, the lowest one's relaxation strains the crystal by up to 1.5% and shifts atoms by up to 0.33 Å."]}, "run_times": {"this_property": ["Our DFT code, r²SCAN single point with density of states (26 atoms, 75 k-points, 405-point k-mesh for the density of states, spin-polarised): 3.6 min on 16 vCPUs (AMD EPYC)."]}}